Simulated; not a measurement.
{"formula": "Pr6Fe13As", "space_group": "I4/mcm", "property": "relaxed structure and formation energy", "method": {"name": "r²SCAN", "program": "our DFT code", "known_error": "On magnetic metals in our tests, it missed measured formation enthalpies by 0.08 eV per atom and volumes by 2% on average. Its competing phases and elements may have used any of our builds. Put on one zero, their energies agreed within 0.13 meV per atom in nine of ten, but about one magnetic run in fifty ended in another state."}, "notes": ["A learned potential took the relaxation's first steps, and DFT finished it. No distortion of lower symmetry was looked for, except any that an order of spins or orbitals brings, so the crystal may be unstable against one.", "The hull is built from a list of measured and predicted phases of these elements, in the same method. Most of those were relaxed by a learned potential and then loosely by DFT, which in a few left the potential's cell as it was.", "The states at the Fermi level are averaged over about 0.1 eV.", "A label such as Pr1 counts that element's sites, in the structure's order.", "Our list of phases has no other structure of this formula, so none was compared.", "Pr is calculated as trivalent, with its 4f electrons held in the core, so their moment and levels are left out. Its PAW file is pslibrary's, regenerated with an added f projector that was set by agreement with VASP.", "Holding 4f in the core leaves false steps in formation energy from one lanthanide to the next. The energy above the hull mostly cancels these steps. r²SCAN puts the magnetic metals Cr, Fe and Co too low in energy beside many of their compounds, so one that has been made can seem unstable, most of all where that element is among its competing phases. In our tests, the formation energies of CoSb, Co₂P, Zr₂Co, HfCo₂, FeGe, FeSi and Cr₃Si lay about 0.1 to 0.2 eV per atom above measured ones, but those of Pt's alloys with Cr or Fe (CrPt₃, FePt, FePt₃ and Fe₃Pt) lay about as far below. A frozen 4f shell overstates the lanthanides' contraction.", "r²SCAN can give a metal moments that are too large, or that the real one lacks, and can choose the wrong order."], "values": {"formation_energy_eV_per_atom": -0.135, "energy_above_hull_meV_per_atom": 42, "band_gap_eV": 0.0, "states_at_fermi_level_per_eV_per_atom": 0.7, "unenhanced_sommerfeld_coefficient_mJ_per_K2_per_mol_of_atoms": 1.64, "density_g_per_cm3": 7.16, "volume_Å3_per_atom": 19.09, "magnetic_order_without_4f_moments": "antiferromagnetic", "kind_of_order_is_decided_in_this_method": true, "net_moment_without_4f_moments_μB_per_formula_unit": 0.0, "dimensions_of_bonding": 3, "is_polar": false, "nearest_neighbours_Å": {"Fe–Fe": 2.43, "Pr–Fe": 3.04, "Pr–As": 3.25}, "neighbours": {"Pr1": "12 Fe (4 at 3.10, 4 at 3.21 and 4 at 3.30 Å), 1 As at 3.25 Å and 4 Pr at 3.57 Å", "Pr2": "4 Fe (1 at 3.04, 2 at 3.19 and 1 at 3.39 Å), 2 As at 3.33 Å and 6 Pr at 3.38 to 3.83 Å", "Fe1": "12 Fe (4 at 2.43, 4 at 2.46 and 4 at 2.54 Å) [icosahedron]", "Fe2": "10 Fe at 2.43 to 2.65 Å and 2 Pr at 3.10 Å [distorted icosahedron]", "Fe3": "7 Fe at 2.54 to 2.65 Å and 5 Pr (2 at 3.19, 2 at 3.30 and 1 at 3.39 Å) [icosahedron]", "Fe4": "9 Fe at 2.46 to 2.74 Å and 3 Pr (1 at 3.04 and 2 at 3.21 Å) [icosahedron]", "As": "10 Pr (2 at 3.25 and 8 at 3.33 Å)"}, "lowest_mixture_of_other_formulas": [{"formula": "Fe", "share_of_atoms": 0.65}, {"formula": "Pr", "share_of_atoms": 0.25}, {"formula": "PrAs", "space_group": "Fm-3m", "share_of_atoms": 0.1, "formation_energy_eV_per_atom": -1.77, "structure_is_from": "the Materials Project"}], "energy_above_that_mixture_meV_per_atom": 42}, "structure": {"cell": {"a": 8.128, "c": 23.109}, "sites": [["Pr", "8f", 0, 0, 0.1095], ["Pr", "16l", 0.1644, 0.6644, 0.1906], ["Fe", "4d", 0, 0.5, 0], ["Fe", "16k", 0.0671, 0.2087, 0], ["Fe", "16l", 0.1125, 0.6125, 0.4052], ["Fe", "16l", 0.178, 0.678, 0.0592], ["As", "4a", 0, 0, 0.25]], "relaxed_in": "r²SCAN", "before_relaxation": {"source": "a calculated one from the Materials Project", "space_group": "I4/mcm", "cell": {"a": 8.016, "c": 23.16}, "sites": [["Pr", "8f", 0, 0, 0.1069], ["Pr", "16l", 0.165, 0.665, 0.1879], ["Fe", "4d", 0, 0.5, 0], ["Fe", "16k", 0.0663, 0.2093, 0], ["Fe", "16l", 0.113, 0.613, 0.4057], ["Fe", "16l", 0.179, 0.679, 0.0591], ["As", "4a", 0, 0, 0.25]]}}, "notes_on_the_results": {"notes": ["The formation energy is relative to double hcp Pr, ferromagnetic bcc Fe and black As (not its usual form).", "The relaxed crystal is itself among the listed phases, one from the Materials Project, and the Materials Project or the COD lists a sample in its space group."]}, "run_times": {"relaxation_and_ground_state": ["The learned potential PET-OMat, first guess at the structure, which DFT may not use (40 atoms): 9 s on 4 vCPUs (Intel Xeon).", "Our DFT code, r²SCAN single point (40 atoms, 16 k-points, spin-polarised): 6.8 min on 4 vCPUs (Intel Xeon).", "Our DFT code, r²SCAN single point (40 atoms, 75 k-points, spin-polarised, light settings): 2.2 min on 16 vCPUs (Intel Xeon).", "Our DFT code, r²SCAN relaxation, 3 runs (spin-polarised): from 1.8 min (40 atoms, 75 k-points, 6 steps) to 4.2 min (80 atoms, 32 k-points, 5 steps) on 16 vCPUs (Intel Xeon), summing to 8.9 min.", "Our DFT code, r²SCAN single point, 35 runs: from 27 s (40 atoms, 75 k-points, light settings) to 3.0 min (80 atoms, 72 k-points, spin-polarised) on 16 vCPUs (Intel Xeon), summing to 45 min.", "Our DFT code, r²SCAN single point with band energies (80 atoms, 72 k-points, bands at 24 k-points, spin-polarised): 5.0 min on 16 vCPUs (Intel Xeon).", "Together these used 17 vCPU-hours."]}}